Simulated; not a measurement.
{"step": "SiH3N(CH3)2* → SiH2N(CH3)2* + H*", "covered_by": "N(CH3)2*, 6 in the cell, or 3.8 a nm²", "face": "MnP-type RhSi(011)", "about": "Part of a network of reactions for the thermal atomic layer deposition of RhSi on itself. The slab was cut from the crystal at rev-vdW-DF2's lattice (a = 5.570, b = 3.107, c = 6.393 Å), and is 7.0 Å thick, with its lowest 50% of atoms held and Si outermost. In rev-vdW-DF2 it had the lowest surface energy of 38 endings of 9 low-index faces that aren't polar, each in its smallest cell, at chemical potentials midway between those of the film's equilibria with its two neighbouring solids. In rev-vdW-DF2's tests of this slab with Cl, CO and an adatom, a finer k-mesh than the energies' moved an energy of adsorption by up to 0.02 eV (1.2%), and more held layers by 0.05 eV (3.8%), where the percentages are of those energies' mean size. The film is taken to be this form of the crystal, though it may grow in another, or be amorphous.", "method": "Plane-wave PAW DFT in our DFT code. rev-vdW-DF2 made the structures and vibrations, from starts that learned potentials proposed, and r²SCAN+rVV10, optB88-vdW and RPBE are single points on those structures. optB88-vdW is close kin to rev-vdW-DF2, so their agreement shows little. RPBE has no dispersion, so it binds large fragments too weakly, to the slab and to each other. A star marks what is adsorbed. Energies are electronic, with no zero-point energy unless they say so. PET-MAD ran with D3 dispersion. The slab is Rh48Si48, with its lowest 48 atoms held, in a cell of 1.58 nm² by 25 Å, with a dipole correction. Its k-mesh is 2×2 shifted for structures and 2×2 shifted for energies, which are extrapolated from a Gaussian smearing of 0.2 eV. Each energy had a search for lower electronic states. rev-vdW-DF2's also tested for a magnet, and the other methods have spin only where it found one. In a bond or a structure the slab's atoms are marked (s) and the layer's (l), and z is from the slab's highest atom under the layer alone. Atoms count as bonded within 1.22 times the sum of their covalent radii plus 0.1 Å, and hollows of different stacking aren't told apart. Wavenumbers are with the slab held still, so by the reduced mass the stretch of a bond to one of its atoms is too low, by up to about half where that atom is much the lighter. The layer is held still too, so the stretch of a heavy atom's bond to one of its light atoms can be several times too low. The layer's copies are spectators, and whatever the equation names is added to them. Every structure has that same count, which stay whole on the slab but are arranged anew, and its energy is taken against the layer alone, as its own search arranged it, which needn't be the lowest way. What is added can squeeze the spectators into the rest of a small cell, which can cost more than on a wide face at this coverage. Only a metal atom that is added, bare or in a complex, may bond to spectators, and not if one of its ligands is their like. Any other bond to one counts as another species, and so as another step. Whether such a layer would form, or last at a process's temperature, isn't tested here. Each reactant and product is at its lowest found, in a cell of its own with the whole layer. But SiH3N(CH3)2* was sought by landing the free molecule, so a lower form may lie behind a barrier. A path may pass through such a form, and the values still count from the given one.", "the_layer_alone_in_rev-vdW-DF2": {"copies_by_their_bonds": {"N to 1 Si": 6}}, "search": "The learned potential PET-MAD began 18 scans and 40 guesses with the bonds half made, tried tops in 32 further arrangements of the spectators, and refined the lowest. DFT tried 3 of its lowest paths, and a lower one may exist. Moves between sites, of the spectators too, are taken to be faster than the step.", "known_errors": ["Against 15 barriers of small molecules on Ru, Rh, Ir and NiAl, derived from measurements (three are those of functionals that match molecular beams, one of them RPBE), the mean absolute error was 0.41 eV (46% of the mean size) in rev-vdW-DF2, 0.50 (55%) in r²SCAN+rVV10, 0.35 (39%) in optB88-vdW and 0.16 (18%) in RPBE. On average rev-vdW-DF2 put the 7 from the gas 0.56 eV (77%) too low, the 5 splittings on the surface 0.29 eV (31%) too low and the 3 recombinations 0.28 eV (22%) too high. In rev-vdW-DF2, 29 differences between them of over 0.2 eV (0.87 on average) were 58% off, and 86% had the right sign. So rev-vdW-DF2 missed our pass mark (0.2 eV and 25%, with differences under 50% off and 85% right in sign). RPBE met it. Trends between faces are barely tested. No measured case had a halogen, a precursor or a large ligand, or was on Mo or a silicide.", "That check is of clean faces. Among spectators only two values were checked, water's binding among O on Ru and CO's barrier to burning among O on Rh (with 0.44 of a layer, against the measured 0.5), and the mean absolute error was 0.18 eV (20% of the mean size) in rev-vdW-DF2, 0.33 (37%) in r²SCAN+rVV10, 0.18 (21%) in optB88-vdW and 0.27 (30%) in RPBE. These are too few for a pass.", "A lower arrangement may exist. A fragment that is no step's reactant has seldom had such a start.", "Of 161 random states and tops on covered faces, a search twice as long from another seed found one lower by over 0.1 eV for 29 (18%), by 1.12 eV at most, and only a higher one for 25. It found one for 1 of the 2 that had none.", "In 14 random cases with no spin in the narrower cells, VASP's r²SCAN+rVV10 gave the saddles' heights over their two ends within 0.008 eV of this program's on average (1.0% of their mean size), and 0.04 eV at worst."], "outcome": "On the lowest proposed path DFT found no saddle, and its start relaxed straight to the products. The top is no stationary point: DFT relaxed it with its reacting coordinates held where PET-MAD's path was highest, and with springs on any other bond within the adsorbate that was about to part. Its distances from the slab were held too, as a first relaxation slid away from that point or was otherwise unsound.", "in_rev-vdW-DF2": {"apart": {"SiH3N(CH3)2*": "it lies clear of the slab"}, "along_the_path": {"top": {"eV_against_the_top_on_the_structures_mesh": 0.0, "parting_Si10–H12_Å": 1.49, "bonded": "N to 1 Si"}, "after": {"eV_against_the_top_on_the_structures_mesh": -0.6, "parting_Si10–H12_Å": 2.56, "bonded": "N to 1 Si; Si to 1 Rh and 1 Si; H to 2 Rh"}}, "at_the_top": {"bonds_to_the_slab_Å": {"N5–Si(s)": [1.99]}, "own_bonds_Å": {"C1–N5": 1.49, "N5–C6": 1.49, "N5–Si10": 1.84, "Si10–H11": 1.49, "Si10–H12": 1.49, "Si10–H13": 1.5}, "bader_charge_e": -0.07, "bader_charges_e": {"C1": 0.27, "N5": -1.53, "C6": 0.26, "Si10": 2.66}, "work_function_eV": {"the_layer_alone": 3.89, "with_it": 3.54}, "wavenumbers_cm-1": "39 88 116 134 211 218 255 287 306 321 354 433 558 602 651 795 853 892 921 1011 1082 1108 1155 1211 1382 1404 1412 1425 1430 1441 2057 2104 2172 2907 2934 2997 3003 3021 3055", "to_the_nearest_spectators_Å": ["H7–H(l) 2.14", "H9–H(l) 2.33", "H3–N(l) 2.38"], "structure_Å": "C1 0.00 0.00 2.59; H2 0.18 0.13 3.67; H3 -1.07 0.06 2.36; H4 0.36 -0.99 2.27; N5 0.73 1.03 1.81; C6 2.19 0.91 2.11; H7 2.53 -0.09 1.80; H8 2.36 1.05 3.19; H9 2.75 1.66 1.53; Si10 0.12 2.73 2.20; H11 1.28 3.65 2.30; H12 -0.94 3.17 1.24; H13 -0.46 2.54 3.58; Si(s) 0.42 0.81 -0.14; H(l) 3.26 -2.09 2.04; H(l) 4.54 2.23 2.90; N(l) -2.51 -1.72 1.68"}}, "notes": ["SiH3N(CH3)2* is bound differently on the clean face (N to 1 Si; Si to 1 Rh and 1 Si; H to 1 Rh), so the two faces' values are of unlike states.", "The two faces' tops are bound in unlike ways, so their difference includes a change of path.", "Where a top lies below the reactants or the products, the barrier is only the rise to the higher of those.", "In RPBE the reactant lies above the free molecule at this structure, so barriers and rates from that state mean little there."], "doubts": ["The barrier to getting through the layer from the gas has no estimate here, and may be what limits this step.", "Some of these results are doubtful; see the notes after them."], "notes_on_the_results": {"doubts": ["In rev-vdW-DF2 2 of 4 starts of SiH3N(CH3)2* didn't stay as they were. The lowest of those became SiH2N(CH3)2* + H*, 0.61 eV below the given state, which may be short-lived.", "On PET-MAD 15 of 56 starts of SiH3N(CH3)2* broke up, so it may split where it reaches the slab, as most of those starts put it in a ready hole in the layer. Its state is only the lowest that stayed whole.", "In rev-vdW-DF2 1 of 5 starts of SiH3N(CH3)2* on the clean face didn't stay as they were. The lowest of those became SiH2N(CH3)2* + H*, 0.16 eV below the given state, which may be short-lived.", "On PET-MAD 15 of 112 starts of SiH3N(CH3)2* on the clean face broke up, so it may split as it lands. Its state is only the lowest that stayed whole."]}, "run_times": ["a search for a fragment's layers with the learned potential PET-MAD (186 atoms): 5,794 s on 16 vCPUs (AMD EPYC).", "anneals by molecular dynamics, and relaxations with a learned potential, and not DFT (150 atoms): 97 s on one shared H100.", "relaxations with a learned potential, and not DFT (150 atoms): 2 s on one shared H100.", "rev-vdW-DF2 relaxation of a slab in our DFT code, 5 runs (150 atoms): 252 to 546 s each on 16 vCPUs (AMD EPYC, Intel Xeon).", "rev-vdW-DF2 single point on a slab in our DFT code, with a search for lower electronic states, 3 runs (150 to 163 atoms): 92 to 996 s each on 16 vCPUs (AMD EPYC, Intel Xeon).", "a search for a fragment's poses with the learned potential PET-MAD (109 atoms): 950 s on 16 vCPUs (AMD EPYC).", "a search for a step's saddles with the learned potential PET-MAD, 2 runs (109 to 163 atoms): 734 to 2,440 s each on 16 vCPUs (AMD EPYC, Intel Xeon).", "a search for a fragment's poses among spectators with the learned potential PET-MAD (163 atoms): 1,172 s on 16 vCPUs (AMD EPYC).", "rev-vdW-DF2 search for a saddle and its ends in our DFT code, with the learned potential PET-MAD choosing the steps (163 atoms): 1,758 s on 16 vCPUs (Intel Xeon).", "r²SCAN+rVV10 single point on a slab in our DFT code, with a search for lower electronic states, 2 runs (150 to 163 atoms): 163 to 542 s each on 16 vCPUs (AMD EPYC, Intel Xeon).", "optB88-vdW single point on a slab in our DFT code, with a search for lower electronic states, 2 runs (150 to 163 atoms): 40 to 42 s each on 16 vCPUs (AMD EPYC).", "RPBE single point on a slab in our DFT code, with a search for lower electronic states, 2 runs (150 to 163 atoms): 39 to 61 s each on 16 vCPUs (AMD EPYC, Intel Xeon).", "rev-vdW-DF2 relaxation of a held top in our DFT code, with the learned potential PET-MAD choosing the steps (163 atoms): 222 s on 16 vCPUs (Intel Xeon).", "rev-vdW-DF2 force constants of an adsorbate by finite differences in our DFT code, 3 runs (163 atoms): 1,095 to 2,254 s each on 16 vCPUs (Intel Xeon)."]}